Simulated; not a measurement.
{"formula": "BiCmBr6", "space_group": "C2", "property": "orbital make-up of the electronic states", "method": {"name": "r²SCAN+rVV10, with Löwdin's projections of the states", "program": "our DFT code", "known_error": "In our tests on 61 crystals, our DFT code and VASP agreed within 0.05 eV on a centre and 1 point on a share nine times in ten, but another choice of orbitals often changes a share by 10 to 60% of itself, and typically moves a centre by 0.1 eV, or by 0.3 for an early metal's d and 0.7 for a metal's p."}, "notes": ["Our DFT code projects the states on free atoms' orbitals, made orthogonal by Löwdin's method, and our own script averages over energy, so counts and shares are approximate.", "A shell's centre is the mean energy of the middle 80% of its filled states, over all its element's atoms, and its marks are the means around their 10% and 90% points. Its count includes its share of the bonds, so a formally empty shell has one too.", "Energies are from the valence-band top, and states are counted down to −12 eV, or −17 for Bi 6s, Bi 6p, Cm 6d and Br 4p. A shell may have gaps between its marks, so its centre is a mean and needn't be a level. Weight in a distant band can pull a mark far out, and the centre too.", "In reality the 5f states of Cm are much changed by spin–orbit coupling and by correlation, which are left out, so their figures are only a rough guide.", "The shares of the highest filled and the lowest empty state are means over any states that are degenerate with them. Those within 0.3 eV can differ, since a flatter band nearby can outweigh that state.", "The rest of the states lies in shells that aren't named, such as most elements' outer s, or in no orbital, as between the atoms. Most metals' empty p shells aren't projected on, so their neighbours' counts and shares take in part of that weight.", "The d shell of Cm is wide enough to take in part of the neighbours' states, so its weight in the filled states can be too high.", "These states are calculated without spin–orbit coupling, which would split Bi 6p and Br 4p.", "The remaining notes are on the crystal's structure and ground state.", "Nearly all the compounds of Cm from which the hull is built are copies of like elements' compounds, so a missing competing phase is likelier than usual.", "Without spin–orbit coupling, the gap in r²SCAN+rVV10 of a compound of Pb, Bi or Po can be far wider than the real one, as it is in PbTe and Bi₂Te₃.", "With spin–orbit coupling a gap in r²SCAN+rVV10 is usually too narrow, so it needn't be nearer the real one than the gap without.", "r²SCAN+rVV10 can choose the wrong magnetic order, or give one to a crystal that really has none."], "caution": "The crystal's structure or ground state is in some doubt; see the notes after the results.", "structure": {"cell": {"a": 7.211, "b": 12.462, "c": 6.784, "beta": 110.62}, "sites": [["Bi", "2a", 0, 0, 0], ["Cm", "2a", 0, 0.3327, 0], ["Br", "4c", 0.2389, 0.1667, 0.2593], ["Br", "4c", 0.2451, 0.3369, 0.747], ["Br", "4c", 0.2457, 0.9953, 0.7471]], "relaxed_in": "r²SCAN+rVV10", "starting_structure": "a guess, made by putting other elements into another crystal's structure, with its cell estimated from like compounds, by learned potentials and a fit to DFT's volumes"}, "values": {"filled_shells": {"Bi 6s": {"electrons_per_atom": 2.0, "centre_eV": -9.22, "lower_mark_eV": -12.5, "upper_mark_eV": -2.3}, "Bi 6p": {"electrons_per_atom": 2.0, "centre_eV": null, "lower_mark_eV": null, "upper_mark_eV": -2.5}, "Cm 6d": {"electrons_per_atom": 1.7, "centre_eV": null, "lower_mark_eV": null, "upper_mark_eV": -1.0}, "Cm 5f": {"electrons_per_atom": 7.1, "centre_eV": -1.92, "lower_mark_eV": -2.3, "upper_mark_eV": -1.0}, "Br 4p": {"electrons_per_atom": 5.3, "centre_eV": -1.49, "lower_mark_eV": -3.1, "upper_mark_eV": -0.5}}, "shares_within_0.3_eV_of_the_valence_band_top_percent": {"Br 4p": 84, "Bi 6s": 8, "Cm 5f": 6, "Cm 6d": 2, "the rest": 1}, "shares_within_0.3_eV_of_the_conduction_band_bottom_percent": {"Cm 5f": 93, "Br 4p": 3, "Bi 6p": 3, "the rest": 2}, "shares_of_the_highest_filled_state_percent": {"Br 4p": 84, "Bi 6s": 10, "Cm 5f": 4, "Cm 6d": 2}, "shares_of_the_lowest_empty_state_percent": {"Cm 5f": 90, "Bi 6p": 6, "Br 4p": 2, "the rest": 2}, "other_spins_edge_below_the_valence_band_top_eV": 0.1, "other_spins_edge_above_the_conduction_band_bottom_eV": 0.49, "top_and_bottom_have_opposite_spins": true}, "ground_state": {"method": "r²SCAN+rVV10", "program": "our DFT code", "energy_above_hull_meV_per_atom": 26, "magnetic_order": "ferromagnetic", "kind_of_order_is_decided_in_this_method": false}, "notes_on_the_results": {"notes": ["Part of Bi 6p lies far down, among the s bands, which pull its lower mark down to −12.0 eV, and can pull its centre too, which comes out at −3.83 eV, so neither is given as a value.", "Part of Cm 6d lies far down, among the s bands, which pull its lower mark down to −13.8 eV, and can pull its centre too, which comes out at −3.70 eV, so neither is given as a value.", "The remaining notes are on the crystal's structure and ground state.", "The magnetic order is undecided, since the lowest states are too close to rank with confidence.", "The gap depends on the order: in r²SCAN+rVV10 and on the same k-points, another state, with opposed spins and no net moment, has a gap that is 0.06 eV wider."]}, "run_times": {"this_property": ["Our DFT code, r²SCAN+rVV10 single point with density of states (8 atoms, 100 k-points, 900-point k-mesh for the density of states, spin-polarised): 2.2 min on 16 vCPUs (Intel Xeon)."]}}